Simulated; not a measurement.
{"fragment": "MoH", "formula": "MoH", "face": "Mo(110)", "about": "Part of a network of reactions for the thermal atomic layer deposition of Mo on itself. The slab was cut from the crystal at rev-vdW-DF2's lattice (a = 3.149 Å), and is 6.7 Å thick, with its lowest 50% of atoms held. In rev-vdW-DF2's tests of this slab with Cl, CO and an adatom, a finer k-mesh than the energies' moved an energy of adsorption by up to 0.03 eV (1.5%), a wider cell (where the site was the same) by 0.02 eV (0.8%), and more held layers by 0.02 eV (0.9%), where the percentages are of those energies' mean size. ", "method": "Plane-wave PAW DFT. rev-vdW-DF2 made the structures and vibrations, from starts that learned potentials proposed, and r²SCAN+rVV10, optB88-vdW and RPBE are single points on those structures. optB88-vdW is close kin to rev-vdW-DF2, so their agreement shows little, and RPBE has no dispersion, so it binds large fragments too weakly. A star marks what is adsorbed. Each fragment is alone in its cell on a clean face, where a film that grows is crowded and rough. Energies are electronic, with no zero-point energy unless they say so. The slab is Mo64, with its lowest 32 atoms held, in a cell of 1.12 nm² by 22.5 Å, with a dipole correction. Its k-mesh is 2×2 shifted for structures and 3×3 for energies, which are extrapolated from a Gaussian smearing of 0.2 eV. Each energy had a search for lower electronic states. rev-vdW-DF2's also tested for a magnet, and the other methods have spin only where it found one. Free molecules and solids were relaxed in rev-vdW-DF2 too, in cells and meshes of their own, and each method has one cutoff for them and the slab. Atoms count as bonded within 1.22 times the sum of their covalent radii plus 0.1 Å, and hollows of different stacking aren't told apart. Wavenumbers are with the slab held still, so by the reduced mass the stretch of a bond to one of its atoms is too low, by up to about half where that atom is much the lighter.", "search": "The learned potential PET-MAD relaxed 32 starts, which were made by docking it at random sites. It then tried 16 changes to the lowest. Another learned potential relaxed 48 more starts. DFT relaxed 5 of the proposed structures.", "known_errors": ["Against 9 binding energies of H, O and small molecules on Ru, Rh and Ir, derived from measurements, the mean absolute error was 0.33 eV (29% of the mean size) in rev-vdW-DF2, 0.49 (43%) in r²SCAN+rVV10, 0.33 (29%) in optB88-vdW and 0.29 (25%) in RPBE. In rev-vdW-DF2, all of them were too strong. RPBE's error is mostly that of NH₃ and two alkanes, which it binds too weakly or not at all. In rev-vdW-DF2, 7 differences between them of over 0.2 eV (0.61 on average) were 25% off, and 100% had the right sign. So rev-vdW-DF2 missed our pass mark (0.2 eV and 25%, with differences under 50% off and 85% right in sign). Trends between faces are barely tested. No measured case had a halogen, a precursor or a large ligand, or was on Mo or a compound.", "In all 26 whole reactions that were checked against tabulated enthalpies (of metal halides, carbonyls and RuO₄), all four methods put the way from the gaseous precursor to the film too far uphill, by a mean 1.6 to 1.9 eV a molecule (47% to 57% of the mean size). Their spread doesn't show this error, and how it's shared among the steps is unknown.", "A random 75 early fragments were searched again, about three times as hard and from another seed. In rev-vdW-DF2 that found a state over 0.1 eV lower (3% of a mean formation energy) in 6 of them, by at most 0.8 eV. The larger ones among them had had about 50 to 65 starts on PET-MAD, where later ones have 112."], "first_starts_that_became_something_else_on_PET-MAD": {"Mo* + H*": 2}, "formation_energy_eV": {"reaction": "Mo(solid) + 0.5 H2(g) → MoH*", "rev-vdW-DF2": 0.58, "r²SCAN+rVV10": 0.53, "optB88-vdW": 0.53, "RPBE": 0.58, "range": "0.05 eV, 9% of their mean size (0.05 eV without RPBE)", "signs": "agree"}, "in_rev-vdW-DF2": {"bonded": "Mo to 4 Mo; H to 2 Mo", "bonds_to_the_slab_Å": {"Mo1–Mo(s)": [2.38, 2.45, 2.66, 3.06], "H2–Mo(s)": [1.96, 2.08]}, "own_bonds_Å": {"Mo1–H2": 1.96}, "bader_charge_e": -0.35, "bader_charges_e": {"Mo1": 0.07, "H2": -0.42}, "work_function_eV": {"clean": 4.84, "with_it": 4.46}, "d_band_centre_of_the_bonded_atoms_when_clean_eV": -0.21, "largest_move_of_a_slab_atom_Å": 0.09, "wavenumbers_cm-1": "72 124 227 652 821 1178", "poses_and_their_eV_above_it_on_the_structures_mesh": [["Mo to 4 Mo; H to 2 Mo", 0.0], ["Mo to 4 Mo; H to 1 Mo", 0.06]], "structure_Å": "Mo1 0.00 0.00 1.84; H2 -1.92 -0.15 1.50; Mo(s) -1.15 -1.25 0.08; Mo(s) -2.10 1.36 0.08; Mo(s) 1.56 -1.24 0.09; Mo(s) 0.65 1.38 0.01"}, "run_times": ["a search for a fragment's poses with the learned potential PET-MAD (66 atoms): 125 s on 16 vCPUs (AMD EPYC).", "relaxations with a learned potential, and not DFT (66 atoms): 4 s on one shared H100.", "rev-vdW-DF2 relaxation of a slab, 6 runs (64 to 66 atoms): 29 to 176 s each on 16 vCPUs (AMD EPYC).", "rev-vdW-DF2 single point on a slab, with a search for lower electronic states, 3 runs (64 to 66 atoms): 19 to 352 s each on 16 vCPUs (AMD EPYC).", "r²SCAN+rVV10 single point on a slab, with a search for lower electronic states, 2 runs (64 to 66 atoms): 123 to 223 s each on 16 vCPUs (AMD EPYC).", "optB88-vdW single point on a slab, with a search for lower electronic states, 2 runs (64 to 66 atoms): 37 to 69 s each on 16 vCPUs (AMD EPYC).", "RPBE single point on a slab, with a search for lower electronic states, 2 runs (64 to 66 atoms): 32 to 55 s each on 16 vCPUs (AMD EPYC).", "rev-vdW-DF2 force constants of an adsorbate by finite differences in the DFT code (66 atoms): 203 s on 16 vCPUs (AMD EPYC)."]}